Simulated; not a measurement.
{"formula": "InNb4S8", "space_group": "F-43m", "property": "Bader charges", "method": {"name": "r²SCAN, with Bader's analysis of the density", "program": "our DFT code", "known_error": "In our tests on over 100 crystals, our DFT code's and VASP's mean charges of an element differed by 0.01 e in the median, and by about 0.3 e at most, in perchlorates, where our DFT code's match a calculation with all the electrons."}, "notes": ["Sites are numbered by element in the order of the structure's list, and are given only where an element's atoms differ by 0.05 e or more.", "A Bader charge is not an oxidation state: in a salt it's usually smaller, and in an alloy it also counts how the atoms share the space.", "Our own script averages the atoms' charges, and gives any maximum of the density on a bond between two like atoms of a non-metal or metalloid to those atoms.", "Electrons between the atoms, as in an electride, count as an atom's unless the density has a maximum there."], "caution": "The crystal's structure or ground state is in some doubt; see the notes after the results.", "structure": {"cell": {"a": 10.186}, "sites": [["In", "4a", 0, 0, 0], ["Nb", "16e", 0.3956, 0.3956, 0.3956], ["S", "16e", 0.1387, 0.1387, 0.1387], ["S", "16e", 0.63, 0.63, 0.63]], "relaxed_in": "r²SCAN", "starting_structure": "a calculated one from the Alexandria database"}, "values": {"mean_charges_e": {"In": 1.37, "Nb": 1.66, "S": -1.0}, "charges_of_unlike_sites_e": {"S1": -1.03, "S2": -0.97}, "mean_basin_volumes_Å3": {"In": 18.2, "Nb": 13.2, "S": 24.2}}, "ground_state": {"method": "r²SCAN", "program": "our DFT code", "energy_above_hull_meV_per_atom": 33, "magnetic_order": "none"}, "notes_on_the_results": {"notes": ["The remaining notes are on the crystal's structure and ground state.", "The crystal lies 33 meV per atom above another structure of this formula, one built by analogy with a form of NiNb₄S₈, in space group P6_3/mmc.", "The ground state's Fermi level lies about 0.2 eV above a gap of about 0.4 eV, with 1 electron between them for every 13 atoms."]}, "run_times": {"this_property": ["Our DFT code, r²SCAN single point with Bader charges (13 atoms, 7×7×7 k-mesh): 20 s on 4 vCPUs (Intel Xeon)."]}}